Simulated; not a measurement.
{"title": "A matched pair for the selective deposition of Ru: Ru(tmm)(CO)₃, with no inhibitor, on F-covered TiN and on SiO₂", "precursor": "Ru(tmm)(CO)₃ [tricarbonyl(trimethylenemethane)ruthenium]", "co-reactant": "H₂ [hydrogen]", "series": ["Selective deposition: Ru(tmm)(CO)₃ [tricarbonyl(trimethylenemethane)ruthenium], with no inhibitor, on two surfaces. The first is each member in turn, and the second is amorphous SiO₂ with 4.1 OH per nm²", "Selective deposition: each precursor, with no inhibitor, on two surfaces. The first is TiN(111), with a full layer of F in the places of the next N, and the second is amorphous SiO₂ with 4.1 OH per nm²"], "method": "Plane-wave PAW DFT, on periodic slabs. Learned potentials quenched any glass and proposed the poses and paths, and r²SCAN+rVV10 refined the lowest, so it gives the structures, bond lengths and charges. The other functionals' energies are single points on those structures, with hybrids only where the slab has a gap. A lower pose or path may exist, and only a few sorts of first reaction were searched.", "known_errors": "Such calculations failed our test of whether they predict a measured selectivity. A kinetic rule, which we fixed beforehand, turned their energies into a call of growth on one surface, on the other, or with no selectivity. It was right for 22 of 50 published cases (44%), where always saying “no selectivity” is right for 25. Of the 25 selective cases it got 6 and had 3 backwards, and it called 9 of the other 25 selective. Where all the functionals agreed it was right for 19 of 38. On 24 further cases it got 11, as does that same guess. This tests the slabs, the energies and that rule together, and says nothing of any one energy's accuracy. The simpler comparisons of rates that are given here weren't tested themselves, and neither they nor the methods' agreement should be read as a forecast of whether or where a film grows. Each surface is one small, ideal patch, which is taken to stay as it is. A rate is that of the most reactive site that was found, however scarce, so a face with few such sites can seem as reactive as one with many. Steps, grain boundaries, dirt, later reactions, the precursor's decomposition in the gas and the growth of nuclei are left out, so a ratio of first steps' rates isn't a film's selectivity. This method's transition states missed our check against measurements: r²SCAN+rVV10 put 18 of 19, mostly of small molecules on silicon and metals, lower against the gas than experiments do, and was off by 0.38 eV on average (76% of their mean size, or 3.7 decades in a rate at 250 °C), and rev-vdW-DF2 by 0.30 eV (59%). A second check judged r²SCAN+rVV10's mean errors by pass marks that we fixed beforehand. Its measurements are mostly of small molecules, and its desorptions mostly of weakly bound ones, near 200 K. The 55 free-energy barriers to desorption from metals were 22% off, mostly too high, which passes, but is no better than guessing one value for all (rev-vdW-DF2 was 30% off, mostly too low, and misses). Without Au and Ag r²SCAN+rVV10's error is 32%, which would miss. The 31 on bare oxides and graphite were 18% off, which passes (rev-vdW-DF2 was 29% off, and misses). The 20 prefactors of desorption were 1.5 decades off, mostly too high, which only just passes, but is no better than guessing one value for all. The 16 free-energy barriers to a first reaction on metals were 26% off, mostly too low, which misses (rev-vdW-DF2 was 26% off, mostly too low, and misses). The 14 free-energy barriers to a layer's decomposition on metals were 51% off, mostly too high, which misses, and is no better than guessing one value for all (rev-vdW-DF2 was 50% off, and misses). The worst was four times too high, in a perfect layer that left its fragments no free site, and 3 more layers gave no value. The 10 chances that a precursor reacts at a collision were 4.2 decades off, too high in 8, which misses, and is no better than guessing one value for all (rev-vdW-DF2 was 4.0 decades off, too high in 8, and misses). About half of those references are our estimates from the dose that saturates a face, whereas the calculation is for its best site. The 12 chances that H₂ or CH₄ reacts at a collision with a metal were 1.6 decades off, too high in 12, which passes (rev-vdW-DF2 was 1.0 decades off, too high in 10, and passes). The 43 full layers' densities were 27% off, which misses. On metals the outcome was right for 42 of 43 molecules that react on heating, and 18 of 27 that leave whole, which misses. Another 5 of its slowest cases hadn't ended. No rate was checked for a precursor of Mo, Ru or Hf, on a native oxide, or for any precursor on a layer. The SiO₂ slab isn't in its lowest form. The values here count from the slab as it was prepared, unless they say otherwise.", "definitions": "Energies are electronic ones, in eV, with no zero-point term. A binding energy, a top and a reaction energy count from the surface and the molecule apart, and are negative where they lie lower. A reaction's top is its highest saddle, or what stands in for one, and its products may lie higher still. Its barrier is that top above the whole molecule's bound state, as it's given. No barrier was searched between that state and the gas or a path's start, so the desorption barrier is taken as the binding's size. A reaction's values are those of the site where its path was followed, and its product may lie lower at another. A table of the fastest reaction's rates takes each method's own fastest at each temperature. A star marks what is bound to the surface, and ·H a molecule or ligand that has taken up a hydrogen.", "rates": {"about": "Rates are by transition-state theory, from each named method's energies on r²SCAN+rVV10's structures, with a value for each temperature. The spread is the range of the methods' logarithms. rev-vdW-DF2 and optB88-vdW are close kin, so their agreement shows little. Gases are ideal, with their translation, rigid rotation, symmetry number and spin. Calculated vibrations are r²SCAN+rVV10's harmonic ones, of the whole molecule and of the surface's light atoms that it engages. A small imaginary one counts as real, and any under 50 cm⁻¹ is raised to that. Estimated vibrations come from a rule of ours, which turns a gas's rigid motions into soft vibrations and is fitted to calculated ones, so their prefactors are only typical ones. On 919 calculated states, most of them outside that fit, it misses the free energy's thermal part by 12% on average (about 13-fold in a rate at 280 °C), and by far more with bulky ligands, so it's shifted to match a like calculated state where there is one. Where H₂ meets a precursor's fragment, the estimate for a top or an added product is instead the median of the like calculated ones, which misses those by 7% on average. Every site is taken to cover 0.2 nm², to match the calculated one, to ignore its neighbours and to trap each molecule that strikes it while it's empty. Desorption follows from that by detailed balance. “At once” marks a constant over kT/h, about 10¹³ s⁻¹, where this theory fails and no spread is given. A reaction's rate is how fast an unreacted site is converted for good, if that were its only reaction. A product can fall back until its by-product leaves, or until a further step uses it up, which is assumed to take a second. Only the time that a site spends unreacted is counted, so a rate can exceed that step's. The rate includes the wait for a molecule, so it can't exceed the collisions, and methods that all reach that limit may still differ on the barrier. Tunnelling, other conformers and a weakly bound molecule's free gliding are left out, so the spread isn't the whole error. These are single steps on an ideal face, and not rates of growth.", "celsius": [150, 250, 350], "pressures_Pa": {"precursor": 10, "co-reactant": 100}}, "surfaces": {"F-covered TiN": {"is": "TiN(111), with a full layer of F in the places of the next N", "note": "The full, ordered layer is an idealised ending.", "work_function_eV": {"r²SCAN+rVV10": 4.31}}, "SiO₂": {"is": "amorphous SiO₂ with 4.1 OH per nm²", "note": "This is one patch of 1.5 nm² of one glass, whose sites differ from each other and from other patches'. It has strained small rings, and hollows about 5 Å deep.", "its_form_here": "These are the values of another form of the surface, 0.02 eV below the prepared one in r²SCAN+rVV10, to which it relaxed once a molecule was taken off.", "slab's_band_edges_from_the_vacuum_eV": {"r²SCAN+rVV10": {"highest_filled": -7.92, "lowest_empty": -1.73}, "HSE06-D3(BJ)": {"highest_filled": -8.86, "lowest_empty": -1.55}}}}, "precursor_on_the_clean_surfaces": {"F-covered TiN": {"cell": "0.93 nm², 108 atoms before the gas, 3×3 k-points and 570 eV", "whole_molecule": {"held_by": "no bond or hydrogen bond, going by distances", "shortest_distances_Å": {"its O to the face's F": 2.89}, "bader_charge_of_the_bound_molecule_e": 0.01, "binding_energy_eV": {"r²SCAN+rVV10": -0.44, "optB88-vdW": -0.5}, "vibrations": "calculated", "desorption": {"log10_rate_constant_per_second": {"r²SCAN+rVV10": ["at once", "at once", "at once"], "rev-vdW-DF2": ["at once", "at once", "at once"], "optB88-vdW": [12.3, "at once", "at once"]}}}, "fastest_reaction_by_r²SCAN+rVV10_at_250_C": {"equation": "Ru(tmm)(CO)₃ → Ru(tmm)(CO)₂* + CO", "doubts": ["Some of these results are doubtful; see the notes after them."], "sort": "loss of its CO to the gas", "lengths_at_its_top_Å": {"Ru–C, parting": 3.31, "Ru–F, forming": 3.05}, "barrier_eV": {"r²SCAN+rVV10": 1.92, "rev-vdW-DF2": 1.89, "optB88-vdW": 1.77, "spread": "0.15 eV (8%)"}, "top_eV": {"r²SCAN+rVV10": 1.49, "rev-vdW-DF2": 1.59, "optB88-vdW": 1.26, "spread": "0.33 eV (22%)"}, "reaction_energy_with_the_by_product_in_the_gas_eV": {"r²SCAN+rVV10": 1.36, "rev-vdW-DF2": 1.48, "optB88-vdW": 1.21, "spread": "0.27 eV (20%)"}, "vibrations": "calculated", "log10_prefactor_per_second_at_250_C": 14.1, "notes_on_the_results": {"doubts": ["Its saddle is that of one stage of the reaction, and wasn't joined to the reactants and the product, so a higher one may lie on the way."]}}, "log10_rate_of_the_fastest_reaction_per_site_per_second": {"r²SCAN+rVV10": [-17.4, -13.9, -11.5], "rev-vdW-DF2": [-18.6, -14.8, -12.3], "optB88-vdW": [-14.7, -11.7, -9.7], "spread": [3.9, 3.1, 2.6]}}, "SiO₂": {"cell": "1.45 nm², 101 atoms before the gas, 1×1 k-points and 540 eV", "whole_molecule": {"held_by": "1 hydrogen bond between its O and the face's H", "shortest_distances_Å": {"its O to the face's H": 2.04}, "bader_charge_of_the_bound_molecule_e": 0.04, "binding_energy_eV": {"rev-vdW-DF2": -0.73, "optB88-vdW": -1.06, "HSE06-D3(BJ)": -0.93, "ωB97M-V": -0.89}, "vibrations": "calculated", "desorption": {"log10_prefactor_per_second_at_250_C": 17.6, "log10_rate_constant_per_second": {"r²SCAN+rVV10": [8.8, 10.5, 11.6], "rev-vdW-DF2": [10.3, 11.7, 12.7], "optB88-vdW": [6.3, 8.5, 9.9], "HSE06-D3(BJ)": [7.9, 9.8, 11.0], "ωB97M-V": [8.4, 10.2, 11.4], "spread": [4.0, 3.2, 2.8]}}}, "fastest_reaction_by_r²SCAN+rVV10_at_250_C": {"equation": "O–H* + Ru(tmm)(CO)₃ → O–Ru(CO)₃(tmm·H)*", "doubts": ["Some of these results are doubtful; see the notes after them."], "sort": "addition of the face's O–H to its tmm ligand and its Ru", "lengths_at_its_top_Å": {"O–H, parting": 1.51, "H–C, forming": 1.3, "Ru–O, forming": 3.41}, "bader_charge_of_the_gas's_atoms_at_its_end_e": 0.73, "barrier_eV": {"r²SCAN+rVV10": 1.03, "rev-vdW-DF2": 0.96, "optB88-vdW": 0.96, "HSE06-D3(BJ)": 1.05, "ωB97M-V": 1.02, "spread": "0.09 eV (9%)"}, "top_eV": {"r²SCAN+rVV10": 0.17, "rev-vdW-DF2": 0.24, "optB88-vdW": -0.1, "HSE06-D3(BJ)": 0.12, "ωB97M-V": 0.13, "spread": "0.34 eV (200%)"}, "reaction_energy_eV": {"r²SCAN+rVV10": -1.23, "rev-vdW-DF2": -1.05, "optB88-vdW": -1.39, "HSE06-D3(BJ)": -1.19, "ωB97M-V": -1.33, "spread": "0.34 eV (28%)"}, "vibrations": "calculated", "log10_prefactor_per_second_at_250_C": 12.0, "notes_on_the_results": {"doubts": ["By r²SCAN+rVV10 at 250 °C its product mostly falls back, so its rate rests on the assumed further step, and would be higher if that is quicker.", "Its reaction energy is that of a lower form of the product, to which no way was calculated."]}}, "log10_rate_of_the_fastest_reaction_per_site_per_second": {"r²SCAN+rVV10": [-3.4, -3.8, -5.5], "rev-vdW-DF2": [-4.3, -5.5, -6.9], "optB88-vdW": [-0.3, -2.2, -4.2], "HSE06-D3(BJ)": [-2.8, -4.1, -5.8], "ωB97M-V": [-3.0, -3.0]}, "other_reactions": [{"equation": "Ru(tmm)(CO)₃ → Ru(tmm)(CO)₂* + CO", "doubts": ["Some of these results are doubtful; see the notes after them."], "r²SCAN+rVV10": {"top_eV": 1.03, "reaction_energy_with_the_by_product_in_the_gas_eV": 0.93}, "notes_on_the_results": {"doubts": ["Its saddle is very loose, or another motion's."]}}]}}, "co_reactant_on_the_clean_surface": {"F-covered TiN": {"cell": "0.93 nm², 108 atoms before the gas, 3×3 k-points and 570 eV", "whole_molecule": {"held_by": "no bond or hydrogen bond, going by distances", "shortest_distances_Å": {"its H to the face's F": 2.83}, "bader_charge_of_the_bound_molecule_e": 0.01, "binding_energy_eV": {"r²SCAN+rVV10": -0.04, "rev-vdW-DF2": -0.05, "optB88-vdW": -0.07, "spread": "0.03 eV"}, "vibrations": "calculated", "desorption": {"log10_prefactor_per_second_at_250_C": 11.3, "log10_rate_constant_per_second": {"r²SCAN+rVV10": [11.9, 11.8, 11.7], "rev-vdW-DF2": [11.9, 11.8, 11.7], "optB88-vdW": [11.6, 11.6, 11.5], "spread": [0.3, 0.2, 0.2]}}}, "fastest_reaction_by_r²SCAN+rVV10_at_250_C": {"equation": "F* + H₂ → H* + HF", "sort": "condensation of its H–H with the face's F", "lengths_at_its_top_Å": {"H–H, parting": 0.93, "H–F, forming": 1.21, "H–Ti, forming": 2.0}, "barrier_eV": {"r²SCAN+rVV10": 1.8, "rev-vdW-DF2": 1.88, "optB88-vdW": 1.95, "spread": "0.15 eV (8%)"}, "top_eV": {"r²SCAN+rVV10": 1.75, "rev-vdW-DF2": 1.84, "optB88-vdW": 1.88, "spread": "0.13 eV (7%)"}, "reaction_energy_with_the_by_product_in_the_gas_eV": {"r²SCAN+rVV10": 1.61, "rev-vdW-DF2": 1.5, "optB88-vdW": 1.61, "spread": "0.11 eV (7%)"}, "desorption_barrier_of_the_by_product_eV": "The products lie under 0.1 eV higher apart than where the path ended, which may be a strained state.", "vibrations": "calculated", "log10_prefactor_per_second_at_250_C": 8.8}, "log10_rate_of_the_fastest_reaction_per_site_per_second": {"r²SCAN+rVV10": [-17.8, -13.8, -11.0], "rev-vdW-DF2": [-18.8, -14.5, -11.6], "optB88-vdW": [-19.4, -15.0, -12.0], "spread": [1.6, 1.2, 1.0]}}}, "comparison": {"about": "These are calculated steps on ideal slabs, and no forecast of whether or where a film grows, even where the methods agree. A rule that we built on such steps called 22 of 50 published cases of selective deposition rightly (44%), where always saying “no selectivity” gets 25. What follows comes from the same states as the rates above. The precursor's uptake is how often an empty site gains it for at least a second. Where the bound molecule stays that long, every collision is assumed to count, less any that a calculated saddle before that state turns back. Otherwise it's the collisions times the chance of its likeliest reaction that leaves its central atom there. It has a range where a product can fall back or carry that atom off, or where the whole molecule, if it ignored its neighbours, would fill most sites but leaves within a second, as the further step that uses that state up takes a second or no time. Where r²SCAN+rVV10 has a by-product leave within that second, its calculated exit is the further step, and gives no range.", "log10_of_the_precursor's_uptake_on_F-covered TiN_over_that_on_SiO₂": {"r²SCAN+rVV10": [-14.0, -10.1, "-8.6 to -6.0"], "rev-vdW-DF2": [-14.3, "-11.1 to -9.4", "-8.9 to -5.4"], "optB88-vdW": [-14.5, "-11.2 to -9.5", "-9.0 to -5.5"], "spread": [0.5, 1.1, 0.6]}, "at_250_C": "By r²SCAN+rVV10, on F-covered TiN the precursor is taken up by reacting (Ru(tmm)(CO)₃ → Ru(tmm)(CO)₂* + CO), at under 10^-10 s⁻¹. On F-covered TiN part of that reaction's way has no calculated top, so the rate may be too high. On SiO₂ the precursor is taken up by reacting (O–H* + Ru(tmm)(CO)₃ → O–Ru(CO)₃(tmm·H)*), at about 10^-4 s⁻¹. Its calculated uptake is at least tenfold faster on SiO₂ by all 3 methods."}, "run_times": {"about": "Measured hours of all the calculations that this pair draws on, most of which other records share. A card is a GPU.", "programs": ["dft", "dft", "PET-MAD-S 1.6.0", "dft-python", "simple-dftd3 1.7"], "r²SCAN+rVV10": {"core_hours": 719.78, "card_hours": 0.11}, "rev-vdW-DF2": {"core_hours": 35.07}, "optB88-vdW": {"core_hours": 36.71}, "HSE06-D3(BJ)": {"core_hours": 5.19, "card_hours": 0.09}, "ωB97M-V": {"core_hours": 29.33, "card_hours": 0.23}, "searches, and other runs": {"core_hours": 257.51, "card_hours": 0.19}}}